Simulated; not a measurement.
{"formula": "Mg3CdTe4", "space_group": "P-43m", "property": "quasiparticle band gap", "method": {"name": "G₀W₀ from r²SCAN, without phonons or spin–orbit coupling, but for the values that name the coupling", "program": "dft", "known_error": "In our tests on 16 semiconductors with heavy atoms, none an oxide, G₀W₀ from r²SCAN missed the measured band gap by 0.2 eV on average without spin–orbit coupling, and by 0.13 with it."}, "notes": ["For the gap with spin–orbit coupling, each band edge is moved as the coupling moves it in r²SCAN.", "Excitons absorb light below this gap: by some tens of meV in a covalent semiconductor, by up to several tenths of an eV in an oxide, and by 1 to 4 eV where molecular ions or separate groups, such as NO₂⁻ or VO₄³⁻, hold them.", "The DFT code gives the quasiparticle levels, and our own scripts extrapolate them in plane waves and k-points and interpolate them onto a denser mesh of k-points."], "values": {"band_gap_eV": 3.39, "gap_type": "direct", "valence_top_at": "Γ", "conduction_bottom_at": "Γ", "least_direct_gap_eV": 3.39, "numerical_error_eV": 0.06, "quasiparticle_weight_at_valence_top": 0.78, "quasiparticle_weight_at_conduction_bottom": 0.81, "gap_between_the_same_states_in_r²SCAN_eV": 2.45, "gap_between_the_same_states_with_bare_exchange_eV": 8.0, "band_gap_with_spin_orbit_eV": 3.14, "least_direct_gap_with_spin_orbit_eV": 3.14}, "measured": ["Measured on Mg3CdTe4 (alloy, F-43m): band gap 2.8 eV (film)."], "structure": {"cell": {"a": 6.458}, "sites": [["Mg", "3c", 0, 0.5, 0.5], ["Cd", "1a", 0, 0, 0], ["Te", "4e", 0.253, 0.253, 0.253]], "relaxed_in": "r²SCAN+rVV10", "starting_structure": "an ordered model of a disordered alloy, made by putting other elements into a structure from the Materials Project or the Crystallography Open Database and relaxing it with the learned potential PET-OMat"}, "ground_state": {"method": "r²SCAN+rVV10", "program": "dft", "energy_above_hull_meV_per_atom": 2, "band_gap_eV": 2.41, "band_gap_with_spin_orbit_eV": 2.15, "magnetic_order": "none"}, "notes_on_the_results": {"notes": ["G₀W₀ starts from r²SCAN without rVV10, whose gap on this structure is 2.45 eV.", "On 32 k-points, with the screening and the empty bands cut off at 100 eV, G₀W₀'s gap is an unconverged 3.28 eV. Extrapolating the mesh, from 16 and 32 points, changes that by +0.03 eV. Extrapolating the basis, by runs with harder PAW files and cutoffs of up to 260 eV on a coarser mesh, and by a remainder that is fitted to higher cutoffs in small cells, changes it by +0.08 eV. The numerical error is about ±0.06 eV, mostly from the basis."]}, "run_times": {"this_property": ["G₀W₀@r²SCAN quasiparticle energies with their ground state, 5 runs (8 atoms): from 16 s (2 k-points, 669 bands, 100 eV screening cutoff) to 84 s (32 k-points, 669 bands, 100 eV screening cutoff) on 4 vCPUs, summing to 3.1 min.", "G₀W₀@r²SCAN quasiparticle energies with their ground state (8 atoms, 2 k-points, 2,621 bands, 260 eV screening cutoff): 33 s on 16 vCPUs (Intel Xeon).", "r²SCAN single point, 2 runs (8 atoms): 12 s (32 k-points) and 12 s (128 k-points) on 4 vCPUs (Intel Xeon).", "r²SCAN single point with band energies, 2 runs (8 atoms, 32 k-points): 8 s (bands at 2 k-points) and 13 s (bands at 19 k-points) on 4 vCPUs (Intel Xeon).", "r²SCAN+SOC single point with band energies (8 atoms, 32 k-points, with a search for the band edges over many further k-points): 3 s on one H100 GPU.", "Together these used 24 vCPU-minutes and 3 s of an H100."]}}